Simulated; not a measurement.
{"formula": "Zr2TiO6", "space_group": "P4_2/mnm", "property": "Seebeck coefficient against doping and temperature", "of": {"carriers": "electrons"}, "method": {"name": "Boltzmann equation at a constant relaxation time, on HSE06's bands with spin–orbit coupling, as our own script fitted them to its levels and r²SCAN's", "program": "The DFT code and BoltzTraP2 26.3.1", "known_error": "In our only tests with gaps over 1 eV in r²SCAN, on three oxides and TiCoSb, whose gaps reach 2.2 eV, it fell short of all 14 measured coefficients, typically by a third. Our checks add no k-points between the lines that a note describes, so a value can occasionally be off by several times what they show, above all where many bands cross near an edge, as in a supercell."}, "notes": ["Each mass is that of one parabolic band with as many electrons and the same conductivity or Seebeck coefficient.", "The values without an axis are for grains of all orientations side by side.", "While one sign of carrier conducts, the coefficient depends on how the relaxation time changes with energy, and not on its length. The second set of values has scattering in proportion to the density of states, which in doped crystals missed measurements by more, nearly always falling short, and sometimes had the wrong sign.", "Doping only moves the Fermi level in the static crystal's bands, which is crude at 10²¹ per cm³. Phonon drag and polarons are left out, and whether the crystal can be so doped or so heated isn't calculated.", "The remaining notes are on the crystal's structure and ground state.", "The gap in r²SCAN is typically 20 to 30% too narrow, by our tests."], "caution": "Some of these results are doubtful; see the notes after them.", "values": {"net_doping_per_cm3": [1e+18, 1e+19, 1e+20, 1e+21], "seebeck_coefficient_microvolt_per_K": {"300 K": [-752, -554, -357, -168], "600 K": [-820, -622, -424, -227], "900 K": [-851, -653, -454, -256]}, "seebeck_coefficient_with_scattering_by_density_of_states_microvolt_per_K": {"300 K": [-714, -515, -319, -138], "600 K": [-790, -592, -394, -199], "900 K": [-825, -627, -428, -230]}, "seebeck_coefficient_by_axis_microvolt_per_K": {"a": {"300 K": [-768, -569, -372, -183], "600 K": [-835, -637, -438, -241], "900 K": [-864, -666, -467, -268]}, "c": {"300 K": [-737, -538, -341, -152], "600 K": [-801, -602, -404, -207], "900 K": [-832, -634, -435, -237]}}, "conductivity_over_relaxation_time_1e18_per_ohm_m_s": {"300 K": [0.011, 0.11, 1.1, 10], "600 K": [0.0092, 0.092, 0.92, 8.9], "900 K": [0.0076, 0.076, 0.75, 7.3]}, "conductivity_over_relaxation_time_by_axis_1e18_per_ohm_m_s": {"a": {"300 K": [0.0081, 0.081, 0.81, 8.2], "600 K": [0.0078, 0.078, 0.78, 7.8], "900 K": [0.0068, 0.068, 0.68, 6.7]}, "c": {"300 K": [0.016, 0.16, 1.6, 15], "600 K": [0.012, 0.12, 1.2, 11], "900 K": [0.009, 0.09, 0.9, 8.5]}}, "fermi_level_above_the_conduction_band_bottom_eV": {"300 K": [-0.17, -0.11, -0.04, 0.03], "600 K": [-0.38, -0.26, -0.14, -0.01], "900 K": [-0.62, -0.44, -0.26, -0.08]}, "conductivity_mass_in_electron_masses": {"300 K": [2.6, 2.6, 2.6, 2.7], "600 K": [3.0, 3.1, 3.1, 3.2], "900 K": [3.7, 3.7, 3.7, 3.9]}, "seebeck_mass_in_electron_masses": {"300 K": [7.4, 7.4, 7.4, 7.2], "600 K": [6.3, 6.3, 6.3, 6.0], "900 K": [5.3, 5.3, 5.3, 5.1]}, "highest_power_factor_over_relaxation_time_1e10_W_per_m_K2_s": {"300 K": 29, "600 K": 46, "900 K": 48}, "doping_at_that_power_factor_per_cm3": {"300 K": 1e+21, "600 K": 1e+21, "900 K": 1e+21}, "seebeck_coefficient_at_that_power_factor_microvolt_per_K": {"300 K": -168, "600 K": -227, "900 K": -256}, "gap_of_these_bands_eV": 4.19}, "structure": {"cell": {"a": 4.776, "c": 9.473}, "sites": [["Zr", "4e", 0, 0, 0.3327], ["Ti", "2a", 0, 0, 0], ["O", "4f", 0.2951, 0.2951, 0], ["O", "8j", 0.3099, 0.3099, 0.3425]], "relaxed_in": "r²SCAN", "starting_structure": "a calculated one from the Alexandria database"}, "ground_state": {"method": "r²SCAN", "program": "dft", "energy_above_hull_meV_per_atom": 66, "magnetic_order": "none"}, "notes_on_the_results": {"notes": ["The bands are r²SCAN's, corrected by a fit to HSE06's own levels at 36 k-points. Near the edges the fit misses a point that is left out of it by about 5 meV, on average.", "The bands have a gap of 4.19 eV, against a gap of 2.99 eV in r²SCAN with spin–orbit coupling.", "Within 0.3 eV of their bottom, the conduction bands have minima at a point near k = (0.26, 0, 0) (one valley), at R (2 valleys, shared by 2 bands, 0.03 eV higher), at Γ (one valley, 0.09 eV higher), at M (one valley, shared by 2 bands, 0.13 eV higher) and further off at other points. Here k is in the reciprocal axes of the conventional cell. Valleys with a barrier of under 15 meV between them count as one. Where two bands cross, the interpolation can make the crossing look like a valley.", "The sums count the calculated bands' states within 1.2 eV of the band edges, with BoltzTraP2's limit on the Fermi function's argument (fd._FD_XMAX) set to 60. For the second set, our script finds the mean squared velocity at each energy in bins of 0.005 meV, on up to eight randomly shifted k-meshes.", "BoltzTraP2 interpolated the bands from 429 k-points that symmetry leaves distinct, and misses further points near the edges by about 1 meV. The crystal's lattice planes lie up to 9.5 Å apart, so each k-point near a band edge was put on a line of 12 across the zone, at right angles to those planes. As a check, the sums were repeated with lines of half as many, and with a Fourier series that is smoother from one line to the next, each time with other random shifts. That changes the given tables of Seebeck coefficients and conductivities by 1% or less, with a coefficient's size taken as at least 86 μV/K and at most 500.", "The highest power factor is sought among the dopings of 10¹⁷ to 10²¹ per cm³ that give the coefficient the carriers' own sign, and leave the Fermi level within 0.5 eV of the gap. At 300, 600 and 900 K it is still rising at one of those limits."]}, "run_times": {"this_property": ["r²SCAN+SOC single point with band energies, 7 runs (18 atoms, 75 k-points): from 10 s (bands at 8 k-points) to 26 s (bands at 60 k-points) on 16 vCPUs (AMD EPYC), summing to 1.8 min.", "Gaussian-process model of a hybrid's correction to the bands, 3 runs: 1 to 2 s each on 4 vCPUs (AMD EPYC), summing to 5 s.", "HSE06+SOC single point with band energies, 2 runs (18 atoms, 18 k-points, light settings): 76 s (bands at 12 k-points) and 2.0 min (bands at 18 k-points) on 16 vCPUs (AMD EPYC).", "r²SCAN+SOC single point with band energies, 3 runs (18 atoms, 75 k-points, bands at 87 k-points): 27 to 30 s each on 16 vCPUs (Intel Xeon), summing to 85 s.", "BoltzTraP2, band interpolation and Boltzmann transport, 3 runs (18 atoms, 16 bands): from 22 s (283 irreducible k-points) to 24 s (429 irreducible k-points) on 4 vCPUs (AMD EPYC), summing to 68 s.", "BoltzTraP2, band interpolation and search for valleys (18 atoms, 16 bands, 174 irreducible k-points): 3 s on 4 vCPUs (AMD EPYC).", "Together these used 1.8 vCPU-hours."]}}